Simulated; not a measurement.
{"formula": "ZnRh2Se4", "space_group": "Fd-3m", "property": "Seebeck coefficient against doping and temperature", "of": {"carriers": "holes"}, "method": {"name": "Boltzmann equation at a constant relaxation time, on r²SCAN's bands with spin–orbit coupling", "program": "The DFT code and BoltzTraP2 26.3.1", "known_error": "In our tests on 18 doped crystals with gaps under 1 eV in r²SCAN, it missed 76 measured coefficients by 24 μV/K in the median, and nine in ten by under 100."}, "notes": ["BoltzTraP2 interpolated the bands from 99 k-points that symmetry leaves distinct, and misses further points near the edges by about 1 meV.", "The undoped values hang on the gap, and the coefficient above all on the assumption that electrons and holes have the same relaxation time. At 300 K they hold only for a perfect crystal, since a real one's defects can outnumber so few carriers. At 300 K the coefficient can be tens of μV/K off, since the sums count no state over 18 kT from the Fermi level.", "Each mass is that of one parabolic band with as many holes and the same conductivity or Seebeck coefficient. Those are of the holes alone, and count the undoped crystal's own among them.", "While one sign of carrier conducts, the coefficient depends on how the relaxation time changes with energy, and not on its length. The second set of values has scattering in proportion to the density of states, which in doped crystals missed measurements by more, nearly always falling short, and sometimes had the wrong sign.", "Doping only moves the Fermi level in the static crystal's bands, which is crude at 10²¹ per cm³. Phonon drag and polarons are left out, and whether the crystal can be so doped or so heated isn't calculated."], "caution": "Some of these results are doubtful; see the notes after them.", "values": {"net_doping_per_cm3": [1e+18, 1e+19, 1e+20, 1e+21], "seebeck_coefficient_microvolt_per_K": {"300 K": [726, 528, 332, 148], "600 K": [-279, 478, 384, 186], "900 K": [-323, -263, 272, 205]}, "seebeck_coefficient_with_scattering_by_density_of_states_microvolt_per_K": {"300 K": [648, 450, 258, 111], "600 K": [-521, -62, 359, 188], "900 K": [-345, -358, -109, 202]}, "conductivity_over_relaxation_time_1e18_per_ohm_m_s": {"300 K": [0.013, 0.13, 1.3, 11], "600 K": [0.061, 0.1, 0.91, 8.3], "900 K": [0.85, 0.7, 0.84, 6.6]}, "undoped_seebeck_coefficient_microvolt_per_K": {"300 K": -736, "600 K": -421, "900 K": -327}, "undoped_seebeck_coefficient_with_scattering_by_density_of_states_microvolt_per_K": {"300 K": -1001, "600 K": -504, "900 K": -344}, "undoped_conductivity_over_relaxation_time_1e18_per_ohm_m_s": {"300 K": 9.8e-05, "600 K": 0.081, "900 K": 0.87}, "undoped_carriers_of_each_sign_per_cm3": {"300 K": 1000000000000000.0, "600 K": 1.1e+18, "900 K": 1.4e+19}, "fermi_level_below_the_valence_band_top_eV": {"300 K": [-0.15, -0.09, -0.03, 0.04], "600 K": [-0.34, -0.25, -0.13, 0.0], "900 K": [-0.39, -0.37, -0.24, -0.05]}, "conductivity_mass_in_electron_masses": {"300 K": [2.1, 2.1, 2.1, 2.5], "600 K": [3.1, 3.1, 3.1, 3.4], "900 K": [3.9, 3.9, 3.9, 4.2]}, "seebeck_mass_in_electron_masses": {"300 K": [6.1, 6.1, 6.1, 6.0], "600 K": [4.7, 4.7, 4.6, 4.2], "900 K": [3.7, 3.7, 3.7, 3.4]}, "highest_power_factor_over_relaxation_time_1e10_W_per_m_K2_s": {"300 K": 26, "600 K": 29, "900 K": 28}, "doping_at_that_power_factor_per_cm3": {"300 K": 7e+20, "600 K": 9e+20, "900 K": 1e+21}, "seebeck_coefficient_at_that_power_factor_microvolt_per_K": {"300 K": 175, "600 K": 196, "900 K": 205}, "gap_of_these_bands_eV": 0.6}, "structure": {"origin_choice": 2, "cell": {"a": 10.454}, "sites": [["Zn", "8a", 0.125, 0.125, 0.125], ["Rh", "16d", 0.5, 0.5, 0.5], ["Se", "32e", 0.2623, 0.2623, 0.2623]], "relaxed_in": "r²SCAN", "starting_structure": "a calculated one, made by putting other elements into a structure from the Materials Project or the Crystallography Open Database and relaxing it with the learned potential PET-OMat"}, "ground_state": {"method": "r²SCAN", "program": "dft", "energy_above_hull_meV_per_atom": 5, "magnetic_order": "none"}, "notes_on_the_results": {"notes": ["The undoped crystal's own electrons and holes change the coefficient by 10 μV/K or more up to 10¹⁹ per cm³ at 600 K and up to 10²⁰ at 900 K, and the second set's often at heavier doping and lower temperature too. Those values, of which some even have their sign reversed, hang on the gap, and on giving electrons and holes the same relaxation time. r²SCAN usually makes a gap too narrow. HSE06 gives these bands a gap of 1.17 eV.", "The bands have a gap of 0.60 eV, against a gap of 0.66 eV without spin–orbit coupling.", "Within 0.3 eV of their top, the valence bands have maxima at a point near k = (0.61, 0, 0) (6 valleys) and at Γ (one valley, 0.16 eV lower). Here k is in the reciprocal axes of the conventional cell. Valleys with a barrier of under 15 meV between them count as one.", "The highest power factor is sought among the dopings of 10¹⁷ to 10²¹ per cm³ that give the coefficient the carriers' own sign, and leave the Fermi level within 0.5 eV of the gap. At 900 K it is still rising at one of those limits.", "The remaining notes are on the crystal's structure and ground state.", "At its size, the gap in r²SCAN is typically 20 to 40% too narrow, by our tests, and can be under half the real one."]}, "run_times": {"this_property": ["r²SCAN+SOC single point with band energies, 4 runs (14 atoms, 4×4×4 k-mesh): from 15 s (bands at 10 k-points) to 57 s (bands at 44 k-points) on 16 vCPUs (Intel Xeon), summing to 2.4 min.", "BoltzTraP2, band interpolation and Boltzmann transport (14 atoms, 13 bands, 99 irreducible k-points): 7 s on 4 vCPUs (AMD EPYC).", "BoltzTraP2, band interpolation and search for valleys (14 atoms, 13 bands, 99 irreducible k-points): 7 s on 4 vCPUs (AMD EPYC).", "Together these used 39 vCPU-minutes."]}}